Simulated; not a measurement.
{"formula": "Te2SeO7", "space_group": "Pmn2_1", "property": "surface energy and band edges", "of": {"face": "(1 1 0)", "termination": "O, with O at 0.21 Å and O at 0.63 Å beneath it as cut"}, "method": {"name": "r²SCAN+rVV10 on a slab, with HSE06 for the band edges that are marked so", "program": "dft", "known_error": "In our tests on ten faces, ionisation energies were on average 0.4 eV off in HSE06 and 0.8 in r²SCAN, and up to 1.1 and 1.7 too low (MgO), and seven faces' affinities 0.3 and 0.4 eV off on average, and up to 0.9 and 1.2; the surface energy is untested."}, "notes": ["Layers, chains or molecules can stay where the learned potential left them, with forces under the limit, so the outer atoms' moves are unsure.", "The cut breaks 3.7 Te–O (2.01 Å) bonds per nm², for the two new faces together.", "The slab is bare and stoichiometric. A learned potential (PET-OMat) chose its cut and starting positions, from which r²SCAN+rVV10 relaxed it, with its middle held. A reconstruction may have been missed.", "The values leave out spin–orbit coupling.", "The remaining notes are on the crystal's structure and ground state.", "The gap in r²SCAN+rVV10 is typically 20 to 30% too narrow, by our tests."], "structure": {"cell": {"a": 8.577, "b": 7.371, "c": 4.768}, "sites": [["Te", "4b", 0.2062, 0.1709, 0], ["Se", "2a", 0, 0.4595, 0.4315], ["O", "2a", 0, 0.103, 0.1293], ["O", "2a", 0, 0.3027, 0.6792], ["O", "2a", 0, 0.6649, 0.5561], ["O", "4b", 0.1588, 0.431, 0.2363], ["O", "4b", 0.2147, 0.9165, 0.8469]], "relaxed_in": "r²SCAN+rVV10", "starting_structure": "a calculated one from the Open Quantum Materials Database", "slab": {"atoms": 60, "thickness_A": 16.8, "surface_cell": {"a": 4.77, "b": 11.31, "gamma": 90.0}}}, "values": {"surface_energy_J_per_m2": 0.46, "ionisation_energy_eV": 7.6, "electron_affinity_eV": 3.95, "ionisation_energy_hse06_eV": 8.19, "electron_affinity_hse06_eV": 3.64, "gap_at_face_eV": 3.64, "tensile_surface_stress_averaged_over_directions_N_per_m": 0.3, "outer_atoms_move_out_from_slab_middle_A": {"O": 0.03}}, "ground_state": {"method": "r²SCAN+rVV10", "program": "dft", "energy_above_hull_meV_per_atom": 37, "magnetic_order": "none"}, "run_times": {"this_property": ["The learned potential PET-OMat, first guess at the structure, which DFT may not use (20 atoms): 11 s on 4 vCPUs (AMD EPYC).", "The learned potential PET-OMat, screening and relaxations of candidate slabs, 3 runs (at most 128 atoms): from 3.0 min (1 face) to 13 min (13 faces) on 16 vCPUs (AMD EPYC), summing to 19 min.", "r²SCAN+rVV10 relaxation in a fixed cell, 2 runs (40 atoms, 8 k-points, cell with vacuum): 66 s (6 steps) and 2.4 min (7 steps) on 4 vCPUs (Intel Xeon 6975P-C).", "r²SCAN+rVV10 single point, 4 runs: from 13 s (20 atoms, 50 k-points) to 56 s (40 atoms, 15 k-points, cell with vacuum) on 4 vCPUs, summing to 2.1 min.", "r²SCAN+rVV10 relaxation in a fixed cell, 4 runs (cell with vacuum): from 35 s (40 atoms, 12 k-points, 9 steps) to 57 s (60 atoms, 12 k-points, 8 steps) on 16 vCPUs (AMD EPYC), summing to 3.0 min.", "r²SCAN+rVV10 single point, 5 runs (cell with vacuum): from 13 s (40 atoms, 6 k-points) to 30 s (60 atoms, 15 k-points) on 16 vCPUs (AMD EPYC), summing to 2.0 min.", "r²SCAN+rVV10 single point, 3 runs: from 15 s (20 atoms, 45 k-points) to 31 s (40 atoms, 6 k-points, cell with vacuum) on 4 vCPUs (AMD EPYC), summing to 76 s.", "r²SCAN+rVV10 single point with band energies, 3 runs (60 atoms, cell with vacuum): from 57 s (10 k-points, bands at 18 k-points) to 71 s (15 k-points, bands at 22 k-points) on 16 vCPUs (AMD EPYC), summing to 3.2 min.", "r²SCAN+rVV10 single point with band energies, 2 runs (20 atoms, bands at 1 k-point): 15 s (24 k-points) and 18 s (45 k-points) on 4 vCPUs (AMD EPYC).", "HSE06 single point with band energies (20 atoms, 24 k-points, bands at 4 k-points): 37 s on 16 vCPUs (AMD EPYC).", "HSE06 single point, 3 runs (40 atoms, 6 k-points, cell with vacuum): 58 to 76 s each on 16 vCPUs (AMD EPYC), summing to 3.2 min.", "Together these used 8.7 vCPU-hours.", "These runs were for 3 cuts of its faces together."]}}